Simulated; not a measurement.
{"material": "amorphous SiO₂/largely crystalline HfO₂ with an oxide layer of Nb", "family": "dipole layers between amorphous silica and largely crystalline hafnia", "design": {"dopant": "Nb", "codopant": null, "share": 50}, "added_cations_1e14_per_cm2": {"Nb": 7.26}, "method": "Learned potentials made this structure. NEP89 quenched the two films, and PET-MAD relaxed them, and then, with every mass set to 25 u, melted the middle of the stack at 5000 K, held it at 3200 K for 4.5 ps, cooled it to 1400 K in 9 ps and then to 100 K, and relaxed it. r²SCAN at 500 eV (PAW, Γ point, dipole correction) then relaxed it for up to 12 steps, towards 0.12 eV/Å. Atoms tagged 0 stayed where the potentials put them, and those tagged 2 moved as one body. The undoped stacks' and crystalline oxides' values were calculated beforehand in the DFT code, with the same PAW files. A threshold shift is the vacuum step of a blank, which is the same stack with a layer of HfO₂, less this stack's.", "check_against_measurements": "This method missed its check: for six elements, differences between mean shifts were 0.32 V off, where 0.25 was allowed and predicting no change gives 0.44. That supports a large change's direction, and not its size. The other quantities are unchecked. No measured shift was compared for Nb.", "limits": "There is no silicon channel, gate metal or fixed charge, and the layer was put at the interface by hand. The potentials have no explicit long-range electrostatics. PET-MAD's energies favour large dipoles more than r²SCAN's do, so it probably exaggerates differences between layers. The slab's free faces can set its gap. The melt's height is fixed by an assumed volume for each oxide, which the added thickness mostly repeats.", "note": "This is one small glass. Its step scatters from glass to glass by 0.6 to 1.2 V, depending on the layer, so only the mean of many is a prediction. A state's shares are as the DFT code divides it among the atoms, and another division would give other shares.", "zero_of_the_shifts": "The blank only adds HfO₂ to HfO₂, which should shift nothing, yet its vacuum step lies 0.26 ± 0.05 V from that of the stack with no layer, for an unknown cause. So the zero of these shifts is unsure by about that much, and those from the blank were mostly more negative than the measured ones. This layer's mean shift is negative from the blank and positive from the stack with no layer, so the calculation doesn't show which way it moves a threshold.", "threshold_shift_of_all_cells_V": {"mean": -0.194, "standard_error": 0.054, "cells": 128, "mean_from_the_stack_with_no_layer": 0.071}, "r2SCAN": {"vacuum_step_hafnia_less_silica_eV": -1.012, "slab_gap_eV": 2.789, "highest_filled_state_shares": {"Si": 0.0, "O": 0.95, "Hf": 0.05, "Nb": 0.0}, "lowest_empty_state_shares": {"Si": 0.01, "O": 0.28, "Hf": 0.02, "Nb": 0.7}, "threshold_shift_V": -0.615, "largest_force_left_eV_per_angstrom": 0.117, "dopants": {"Nb": {"effective_coordination_number": 4.99, "oxygen_bond_angstrom": 1.944, "share_of_its_oxygens_on_Si": 0.29, "share_of_its_oxygens_on_Hf": 0.52}}, "Si_O_Si_bridges": 43, "oxygens_on_one_Si": 10, "O_O_bonds": 0}, "structure_from_the_learned_potentials": {"cell_angstrom": [10.5, 10.5, 30.0], "elements": "Si Si O O Si O O Si O Si Si Si O O O O Si Si O O O O Si O O O O O Si O Si O O O O O Si O Si O Si O O O O O O O O O Si O Si Si Si Si O Si O O O O O Si Si O O O O O O Si O O O O O O Hf O O O O O Hf O O Hf O Hf O O Hf O O O Hf Hf O Hf Hf O O Hf O O O O Hf Hf O Hf Hf Hf O O O O Hf O O O O O O O Hf O Hf Hf O O Hf O O O O Hf Hf Hf O Hf O O O O Nb Nb O O Nb O O O Nb O O O O O Nb O O O Nb Nb O O O O Nb O", "tags": "1001111011100101110100101010010110101001110001111110100011100001001110101122122121122222211111211212222112122221212111122211111121222121212111221111111111111111111111111111", "positions_angstrom": [[5.83, 3.744, 13.979], [10.06, 7.42, 6.404], [2.42, 7.739, 7.542], [3.843, 8.053, 9.792], [9.733, 5.319, 14.271], [0.702, 3.3, 9.666], [6.436, 4.539, 10.633], [6.4, 3.985, 6.95], [6.43, 0.289, 11.115], [2.617, 1.18, 12.089], [0.528, 10.082, 13.586], [7.18, 6.887, 6.098], [9.618, 8.591, 7.456], [4.878, 4.012, 12.696], [2.889, 2.609, 8.466], [0.772, 9.18, 9.766], [0.733, 3.284, 11.286], [7.656, 3.906, 9.758], [6.654, 5.325, 6.008], [0.661, 4.843, 11.694], [2.307, 5.9, 5.747], [6.117, 7.909, 5.367], [4.978, 4.811, 11.286], [0.992, 3.598, 6.94], [3.994, 4.23, 10.15], [8.722, 7.001, 5.538], [10.214, 7.088, 10.808], [6.251, 1.048, 8.514], [8.091, 9.01, 7.821], [10.009, 3.68, 14.332], [3.432, 8.661, 8.393], [2.113, 0.623, 10.667], [8.719, 5.505, 15.502], [0.709, 1.144, 8.388], [7.841, 2.26, 9.993], [4.889, 4.062, 7.52], [9.786, 5.645, 11.374], [2.571, 5.163, 8.221], [4.986, 8.916, 5.992], [2.205, 7.802, 11.693], [1.52, 0.042, 9.291], [0.085, 9.177, 12.323], [0.806, 8.001, 5.5], [0.138, 6.085, 7.165], [6.625, 2.439, 6.369], [8.469, 7.433, 18.838], [9.878, 0.712, 13.755], [9.079, 5.76, 12.851], [9.874, 2.56, 11.868], [8.906, 4.804, 10.303], [3.809, 7.771, 11.363], [2.778, 10.134, 8.385], [0.733, 8.3, 11.141], [1.266, 2.675, 8.275], [3.678, 4.028, 8.586], [6.469, 0.862, 6.889], [4.558, 6.353, 11.621], [5.383, 10.398, 12.305], [0.616, 9.22, 14.931], [7.447, 4.266, 8.15], [7.717, 10.283, 6.833], [4.834, 8.659, 7.598], [3.55, 8.438, 5.305], [7.205, 0.719, 9.763], [1.484, 5.181, 6.995], [7.299, 7.582, 7.583], [2.046, 8.22, 17.125], [8.009, 9.829, 9.286], [1.94, 0.322, 13.279], [5.354, 0.035, 5.965], [4.651, 8.949, 12.107], [2.321, 7.546, 5.928], [7.653, 9.742, 19.038], [10.242, 0.791, 20.519], [3.62, 4.371, 24.643], [6.065, 7.866, 24.691], [7.773, 0.826, 21.045], [6.385, 6.114, 22.879], [7.502, 0.866, 23.159], [10.328, 7.874, 20.907], [3.664, 6.111, 22.683], [3.911, 4.161, 16.859], [2.54, 7.965, 21.047], [8.918, 9.613, 22.682], [7.502, 4.365, 23.165], [8.872, 7.866, 24.64], [3.618, 0.867, 24.634], [2.253, 7.863, 23.161], [6.06, 0.861, 24.684], [1.284, 4.401, 19.348], [5.065, 0.859, 20.785], [6.236, 4.304, 17.407], [9.102, 9.502, 20.51], [2.619, 9.72, 18.998], [8.866, 0.868, 24.635], [5.025, 7.976, 20.595], [1.32, 7.832, 19.44], [10.166, 6.114, 24.268], [0.003, 9.342, 18.843], [2.253, 4.365, 23.165], [4.918, 9.612, 24.262], [6.384, 2.616, 22.877], [1.138, 9.614, 22.881], [10.249, 9.456, 16.712], [5.142, 9.752, 18.766], [6.064, 4.361, 24.695], [2.55, 4.31, 21.02], [8.912, 2.619, 22.683], [4.915, 6.112, 24.271], [2.25, 0.866, 23.163], [3.663, 2.622, 22.684], [9.142, 6.157, 20.509], [7.505, 7.863, 23.164], [3.776, 2.548, 20.576], [1.134, 6.113, 22.874], [10.309, 4.401, 20.845], [4.635, 7.538, 17.661], [7.676, 7.863, 21.029], [9.236, 2.633, 20.559], [8.87, 4.371, 24.64], [3.666, 9.611, 22.678], [1.133, 2.614, 22.873], [2.495, 0.87, 21.01], [5.918, 6.008, 19.39], [2.747, 6.138, 19.196], [0.054, 2.762, 18.983], [1.149, 0.997, 19.019], [0.607, 0.649, 17.154], [10.165, 9.613, 24.27], [4.111, 6.101, 20.612], [0.815, 7.862, 24.69], [0.809, 0.866, 24.692], [4.915, 2.614, 24.27], [7.732, 4.419, 20.982], [0.813, 4.362, 24.691], [7.712, 2.542, 19.186], [3.622, 7.865, 24.633], [3.868, 9.692, 20.617], [10.164, 2.614, 24.268], [6.459, 7.982, 19.077], [2.514, 2.618, 19.019], [6.535, 0.868, 19.37], [6.389, 9.612, 22.871], [8.912, 6.116, 22.682], [5.777, 5.156, 14.875], [1.307, 5.006, 17.145], [5.064, 5.715, 16.522], [4.716, 2.418, 16.901], [6.823, 6.87, 16.985], [4.217, 1.048, 12.277], [6.532, 4.142, 19.327], [6.333, 1.144, 17.124], [5.183, 2.546, 18.898], [6.249, 10.395, 13.682], [8.581, 6.249, 17.282], [3.612, 0.99, 16.987], [2.048, 2.699, 12.047], [5.275, 2.59, 15.016], [5.062, 9.572, 15.959], [0.654, 6.056, 14.529], [8.971, 2.371, 13.57], [8.267, 9.612, 16.123], [7.93, 1.588, 15.054], [8.436, 4.958, 18.639], [3.86, 9.229, 17.305], [6.858, 0.158, 15.522], [10.168, 7.315, 16.77], [5.072, 4.202, 20.698], [3.404, 6.36, 15.694], [7.295, 3.354, 13.355], [1.553, 6.46, 16.16], [0.219, 6.163, 19.141]]}, "structure_after_r2SCAN": {"cell_angstrom": [10.5, 10.5, 30.0], "elements": "Si Si O O Si O O Si O Si Si Si O O O O Si Si O O O O Si O O O O O Si O Si O O O O O Si O Si O Si O O O O O O O O O Si O Si Si Si Si O Si O O O O O Si Si O O O O O O Si O O O O O O Hf O O O O O Hf O O Hf O Hf O O Hf O O O Hf Hf O Hf Hf O O Hf O O O O Hf Hf O Hf Hf Hf O O O O Hf O O O O O O O Hf O Hf Hf O O Hf O O O O Hf Hf Hf O Hf O O O O Nb Nb O O Nb O O O Nb O O O O O Nb O O O Nb Nb O O O O Nb O", "tags": "1001111011100101110100101010010110101001110001111110100011100001001110101122122121122222211111211212222112122221212111122211111121222121212111221111111111111111111111111111", "positions_angstrom": [[5.818, 3.831, 13.916], [10.06, 7.42, 6.404], [2.42, 7.739, 7.542], [3.833, 8.062, 9.794], [9.632, 5.426, 14.21], [0.698, 3.306, 9.66], [6.45, 4.598, 10.609], [6.4, 3.985, 6.95], [6.424, 0.294, 11.088], [2.608, 1.233, 12.067], [0.531, 10.164, 13.585], [7.18, 6.887, 6.098], [9.618, 8.591, 7.456], [4.868, 4.008, 12.623], [2.889, 2.609, 8.466], [0.772, 9.197, 9.768], [0.716, 3.32, 11.28], [7.66, 3.926, 9.751], [6.654, 5.325, 6.008], [0.636, 4.886, 11.668], [2.307, 5.9, 5.747], [6.117, 7.909, 5.367], [4.985, 4.851, 11.252], [0.992, 3.598, 6.94], [4.003, 4.253, 10.132], [8.722, 7.001, 5.538], [10.202, 7.14, 10.817], [6.251, 1.048, 8.514], [8.091, 9.01, 7.821], [9.989, 3.808, 14.324], [3.432, 8.661, 8.393], [2.099, 0.652, 10.658], [8.592, 5.63, 15.415], [0.709, 1.144, 8.388], [7.837, 2.28, 9.99], [4.889, 4.062, 7.52], [9.764, 5.684, 11.333], [2.571, 5.163, 8.221], [4.986, 8.916, 5.992], [2.197, 7.846, 11.708], [1.52, 0.05, 9.29], [0.083, 9.264, 12.316], [0.806, 8.001, 5.5], [0.138, 6.085, 7.165], [6.625, 2.439, 6.369], [8.267, 7.662, 18.687], [9.893, 0.795, 13.834], [8.986, 5.786, 12.765], [9.873, 2.587, 11.878], [8.921, 4.831, 10.245], [3.798, 7.802, 11.369], [2.778, 10.134, 8.385], [0.725, 8.345, 11.158], [1.266, 2.675, 8.275], [3.678, 4.028, 8.586], [6.469, 0.862, 6.889], [4.554, 6.384, 11.61], [5.36, 10.444, 12.268], [0.623, 9.279, 14.919], [7.447, 4.266, 8.15], [7.717, 10.283, 6.833], [4.834, 8.659, 7.598], [3.55, 8.438, 5.305], [7.216, 0.732, 9.756], [1.484, 5.181, 6.995], [7.299, 7.582, 7.583], [1.87, 8.408, 17.088], [8.021, 9.84, 9.279], [1.953, 0.384, 13.274], [5.354, 0.035, 5.965], [4.639, 8.986, 12.104], [2.321, 7.546, 5.928], [7.469, 9.991, 18.945], [10.047, 1.041, 20.365], [3.414, 4.63, 24.521], [5.86, 8.124, 24.569], [7.588, 1.087, 20.93], [6.179, 6.372, 22.756], [7.296, 1.124, 23.036], [10.138, 8.123, 20.775], [3.458, 6.369, 22.56], [3.76, 4.376, 16.607], [2.348, 8.228, 20.921], [8.713, 9.872, 22.56], [7.297, 4.624, 23.042], [8.667, 8.125, 24.517], [3.413, 1.125, 24.512], [2.048, 8.121, 23.038], [5.855, 1.12, 24.561], [1.093, 4.656, 19.229], [4.862, 1.118, 20.679], [6.027, 4.571, 17.323], [8.923, 9.759, 20.394], [2.44, 9.979, 18.868], [8.661, 1.126, 24.513], [4.839, 8.241, 20.507], [1.138, 8.064, 19.313], [9.961, 6.372, 24.146], [-0.186, 9.57, 18.706], [2.048, 4.624, 23.043], [4.713, 9.87, 24.14], [6.178, 2.874, 22.754], [0.933, 9.873, 22.758], [10.09, 9.664, 16.613], [4.957, 9.994, 18.674], [5.858, 4.619, 24.572], [2.343, 4.546, 20.899], [8.707, 2.878, 22.56], [4.71, 6.371, 24.148], [2.045, 1.124, 23.041], [3.458, 2.88, 22.562], [8.943, 6.408, 20.38], [7.299, 8.122, 23.042], [3.565, 2.801, 20.457], [0.929, 6.372, 22.751], [10.117, 4.659, 20.718], [4.467, 7.759, 17.61], [7.494, 8.115, 20.896], [9.044, 2.896, 20.437], [8.665, 4.63, 24.518], [3.461, 9.87, 22.556], [0.928, 2.873, 22.751], [2.287, 1.13, 20.875], [5.782, 6.274, 19.341], [2.575, 6.369, 19.104], [-0.14, 3.017, 18.857], [0.96, 1.259, 18.872], [0.405, 0.888, 17.013], [9.96, 9.872, 24.147], [3.942, 6.361, 20.509], [0.61, 8.12, 24.568], [0.604, 1.124, 24.57], [4.71, 2.873, 24.147], [7.542, 4.671, 20.865], [0.608, 4.62, 24.568], [7.512, 2.794, 19.083], [3.417, 8.123, 24.51], [3.669, 9.951, 20.504], [9.959, 2.873, 24.145], [6.275, 8.233, 19.002], [2.333, 2.877, 18.866], [6.347, 1.117, 19.278], [6.184, 9.871, 22.748], [8.707, 6.374, 22.56], [5.685, 5.286, 14.725], [1.186, 5.29, 17.014], [4.912, 5.94, 16.305], [4.554, 2.637, 16.808], [6.639, 7.064, 16.772], [4.209, 1.096, 12.211], [6.334, 4.394, 19.225], [6.183, 1.36, 17.062], [4.991, 2.794, 18.79], [6.212, 10.501, 13.646], [8.39, 6.463, 17.155], [3.449, 1.221, 16.872], [2.045, 2.752, 12.027], [5.256, 2.696, 14.953], [4.91, 9.792, 15.882], [0.506, 6.259, 14.406], [8.97, 2.462, 13.593], [8.097, 9.756, 16.072], [7.896, 1.715, 15.04], [8.252, 5.182, 18.525], [3.703, 9.431, 17.22], [6.722, 0.347, 15.488], [9.985, 7.519, 16.64], [4.872, 4.449, 20.586], [3.278, 6.662, 15.551], [7.308, 3.47, 13.342], [1.394, 6.736, 16.024], [0.022, 6.408, 19.007]]}, "run_times": ["melt and quench of 2 cells with the learned potential PET-MAD, 64 runs (172 atoms): 2,460 to 5,323 s each on 4 vCPUs (AMD EPYC, Intel Xeon).", "r²SCAN relaxation, 128 runs (172 atoms): 103 to 619 s each on 16 vCPUs (AMD EPYC, Intel Xeon).", "HSE06 single point, 4 runs (172 atoms): 422 to 573 s each on 16 vCPUs (AMD EPYC)."]}